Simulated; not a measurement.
{"formula": "LiMnBO3", "space_group": "P-6", "property": "refractive index and optical absorption", "method": {"name": "r²SCAN+U by independent particles, moved to HSE06's gap, without excitons, local fields, phonons or spin–orbit coupling", "program": "dft", "known_error": "We have no test on magnets, and in our tests on 54 other crystals with direct gaps over 1.2 eV, it missed the refractive index measured below the gap by 3% on average."}, "notes": ["In a magnet one shift for all transitions is crude, and those within an ion's own shell, which colour many such crystals, are missing.", "The onsets share the error of HSE06's gap. We have no test on such salts of divalent manganese, and in our tests on ten ionic halides without moments, to which it gave 4 to 6 eV, HSE06 was 1.1 to 2.6 eV narrower than the measured band gap.", "The remaining notes are on the crystal's structure and ground state.", "In our tests on oxides of divalent Mn or Ni, the gap in r²SCAN with a U was mostly too narrow, by up to 1.8 eV.", "r²SCAN+U can choose the wrong magnetic order, or give one to a crystal that really has none."], "values": {"refractive_index_at_long_wavelengths": 1.71, "electronic_permittivity": 2.93, "refractive_index_at_589_nm": 1.73, "refractive_index_at_589_nm_by_polarisation": {"across c": 1.74, "along c": 1.71}, "birefringence_at_long_wavelengths": 0.038, "birefringence_at_589_nm": 0.04, "abbe_number": 50, "onset_of_direct_absorption_at_1_per_μm_eV": 5.06, "onset_above_band_gap_eV": 0.85, "onset_of_direct_absorption_at_10_per_μm_eV": 6.25, "direct_absorption_at_589_nm_per_μm": 0, "efficiency_of_an_ideal_solar_cell_0.5_μm_thick_by_direct_absorption_percent": 0.0}, "structure": {"cell": {"a": 8.17, "c": 3.132}, "sites": [["Li", "3j", 0.3666, 0.049, 0], ["Mn", "3k", 0.0369, 0.6927, 0.5], ["B", "1a", 0, 0, 0], ["B", "1c", "1/3", "2/3", 0], ["B", "1f", "2/3", "1/3", 0.5], ["O", "3j", 0.0894, 0.8949, 0], ["O", "3j", 0.1388, 0.5833, 0], ["O", "3k", 0.4724, 0.2165, 0.5]], "relaxed_in": "r²SCAN+U (U = 1.7 eV on Mn)", "starting_structure": "a measured one from the Crystallography Open Database"}, "ground_state": {"method": "r²SCAN+U", "program": "dft", "energy_above_hull_meV_per_atom": 0, "magnetic_order": "antiferromagnetic"}, "notes_on_the_results": {"notes": ["Every transition is moved up by 1.00 eV, which makes the least direct gap 4.21 eV, as in HSE06. That is also its band gap.", "The transition across r²SCAN+U's least direct gap is forbidden or nearly so: its Kane energy 2|p|²/m is under 0.01 eV. The first transition at that point whose mean Kane energy is 1 eV or more lies 2.85 eV higher.", "Direct absorption that is under 1 per μm, but can still matter in a thick piece, begins at the least direct gap of 4.21 eV.", "Some polarisation reaches 1 per μm at 4.86 eV, and at 5.22 eV all of them do, a spread of 0.36 eV. By axis, it is first reached at 5.21 eV across c and 4.86 eV along c. In between, the strongest absorption falls back to 1.4 per μm, at 5.20 eV.", "Up to 11 eV, the mean ε₂, smoothed, has a peak of 3.5 at 9.6 eV."]}, "run_times": {"this_property": ["HSE06 single point with band energies (36 atoms, 16 k-points, bands at 4 k-points, spin-polarised): 83 s on 16 vCPUs (AMD EPYC).", "r²SCAN+U single point with independent-particle optics, 2 runs (36 atoms, 216 k-points, spin-polarised): 2.0 min (1 k-point for the optics, 81 empty bands) and 1.9 h (118 empty bands) on 16 vCPUs (AMD EPYC).", "Together these used 31 vCPU-hours."]}}